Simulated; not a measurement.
{"formula": "C8H6N6O5", "space_group": "P-1", "property": "relaxed structure and formation energy", "method": {"name": "r²SCAN+rVV10", "program": "dft", "known_error": "On molecular and organic crystals with hydrogen in our tests, none with a Hubbard U, it put 14 formation energies 0.1 eV per atom below their measured enthalpies, and made volumes 5% too small, on average. Its competing phases and elements may have used any of our builds. Put on one zero, their energies agreed within 0.13 meV per atom in nine of ten, but about one magnetic run in fifty ended in another state."}, "notes": ["The hull is built from a list of measured and predicted phases of these elements, in the same method. Most of those were relaxed by a learned potential and then loosely by DFT, which in a few left the potential's cell as it was.", "The formation energy leaves out zero-point energy, which matters with so much hydrogen.", "The cohesive energy is relative to free atoms, and not to free molecules.", "An organic compound can lie far above the hull and still keep, since its bonds change only over high barriers.", "The groups are judged by their atoms' distances, and leave out bonds to metals.", "A label such as C1 counts that element's sites, in the structure's order.", "The formation energy is relative to graphite, H₂ molecules, O₂ molecules and N₂ molecules.", "Our list of phases has no other structure of this formula, so none was compared.", "In a crystal of molecules, the gap in r²SCAN+rVV10 was typically 35 to 45% narrower than by G₀W₀ in our tests."], "structure": {"cell": {"a": 6.81, "b": 8.408, "c": 10.165, "alpha": 84.6, "beta": 74.84, "gamma": 62.98}, "sites": [["C", "2i", 0.1449, 0.1446, 0.1828], ["C", "2i", 0.1536, 0.5549, 0.7209], ["C", "2i", 0.178, 0.0398, 0.2988], ["C", "2i", 0.1998, 0.0705, 0.0546], ["C", "2i", 0.2601, 0.1878, 0.4484], ["C", "2i", 0.2631, 0.8549, 0.2791], ["C", "2i", 0.2813, 0.887, 0.0428], ["C", "2i", 0.3111, 0.777, 0.1533], ["H", "2i", 0.1687, 0.1554, 0.9677], ["H", "2i", 0.209, 0.2145, 0.5577], ["H", "2i", 0.234, 0.3112, 0.3939], ["H", "2i", 0.2659, 0.597, 0.6473], ["H", "2i", 0.3746, 0.6344, 0.1416], ["H", "2i", 0.4369, 0.0898, 0.4171], ["O", "2i", 0.1167, 0.1144, 0.4223], ["O", "2i", 0.288, 0.5981, 0.3893], ["O", "2i", 0.3226, 0.9054, 0.8108], ["O", "2i", 0.3676, 0.7752, 0.4829], ["O", "2i", 0.3554, 0.6548, 0.9048], ["N", "2i", -0.0008, 0.4059, 0.8488], ["N", "2i", 0.0454, 0.3324, 0.1981], ["N", "2i", 0.1401, 0.43, 0.1177], ["N", "2i", 0.1841, 0.3908, 0.7492], ["N", "2i", 0.3086, 0.735, 0.3929], ["N", "2i", 0.3249, 0.8094, 0.9097]], "relaxed_in": "r²SCAN+rVV10", "before_relaxation": {"source": "a measured one from the Crystallography Open Database", "space_group": "P-1", "cell": {"a": 7.141, "b": 8.315, "c": 10.267, "alpha": 84.17, "beta": 73.12, "gamma": 66.34}, "sites": [["C", "2i", 0.1372, 0.1504, 0.1836], ["C", "2i", 0.159, 0.563, 0.7278], ["C", "2i", 0.1757, 0.05, 0.2978], ["C", "2i", 0.1931, 0.0759, 0.0564], ["C", "2i", 0.2386, 0.2061, 0.4498], ["C", "2i", 0.2695, 0.8678, 0.2787], ["C", "2i", 0.2843, 0.8953, 0.0456], ["C", "2i", 0.3218, 0.7881, 0.1541], ["H", "2i", 0.17, 0.1452, 0.981], ["H", "2i", 0.1997, 0.2276, 0.546], ["H", "2i", 0.2166, 0.3152, 0.4028], ["H", "2i", 0.2551, 0.6037, 0.6677], ["H", "2i", 0.3801, 0.6664, 0.1441], ["H", "2i", 0.3857, 0.1287, 0.4199], ["O", "2i", 0.1097, 0.1264, 0.421], ["O", "2i", 0.3066, 0.6079, 0.3902], ["O", "2i", 0.3168, 0.9103, 0.8158], ["O", "2i", 0.3601, 0.8009, 0.482], ["O", "2i", 0.3838, 0.6581, 0.9065], ["N", "2i", 0.0113, 0.4003, 0.8453], ["N", "2i", 0.034, 0.3365, 0.198], ["N", "2i", 0.1257, 0.442, 0.123], ["N", "2i", 0.1919, 0.3981, 0.7529], ["N", "2i", 0.315, 0.7507, 0.3928], ["N", "2i", 0.3344, 0.8146, 0.9124]]}}, "values": {"formation_energy_eV_per_atom": -0.028, "energy_above_hull_meV_per_atom": 567, "cohesive_energy_eV_per_atom": 4.78, "band_gap_eV": 2.83, "gap_is_direct": false, "least_direct_gap_eV": 2.89, "density_g_per_cm3": 1.77, "volume_Å3_per_atom": 10.0, "magnetic_order": "none", "covalent_groups_of_non_metals_per_formula_unit": {"C8H6N6O5": 1}, "dimensions_of_bonding": 0, "is_polar": false, "nearest_neighbours_Å": {"C–H": 1.08, "O–N": 1.22, "N–N": 1.28, "C–N": 1.31, "C–O": 1.33, "C–C": 1.38}, "neighbours": {"C1, C6 and C7": "2 C at 1.38 to 1.41 Å and 1 N at 1.41 to 1.46 Å", "C2": "1 H at 1.08 Å and 2 N at 1.31 and 1.34 Å (N–C–N 108°)", "C3": "1 O at 1.33 Å and 2 C at 1.40 and 1.41 Å", "C4 and C8": "1 H at 1.08 Å and 2 C at 1.38 to 1.39 Å (C–C–C 118°)", "C5": "3 H (1 at 1.08 and 2 at 1.09 Å) and 1 O at 1.46 Å", "H1, H2, H3, H4, H5 and H6": "1 C at 1.08 to 1.09 Å", "O1": "2 C at 1.33 and 1.46 Å (116° apart)", "O2, O3, O4 and O5": "1 N at 1.22 to 1.23 Å", "N1 and N3": "2 N at 1.28 to 1.36 Å (106 to 112° apart)", "N2": "2 C at 1.34 and 1.41 Å and 1 N at 1.36 Å", "N4": "1 C at 1.31 Å and 1 N at 1.36 Å (C–N–N 106°)", "N5 and N6": "2 O at 1.22 to 1.23 Å (125° apart) and 1 C at 1.46 Å"}, "lowest_mixture_of_other_formulas": [{"formula": "C3H3O3N3", "space_group": "C2/c", "share_of_atoms": 0.56, "formation_energy_eV_per_atom": -0.711, "structure_is_from": "the Materials Project"}, {"formula": "NH4HCO3", "space_group": "Pccn", "share_of_atoms": 0.2, "formation_energy_eV_per_atom": -0.965, "structure_is_from": "the Materials Project"}, {"formula": "C", "share_of_atoms": 0.16}, {"formula": "N2", "space_group": "P4_2/mnm", "share_of_atoms": 0.08, "formation_energy_eV_per_atom": -0.047, "structure_is_from": "the Materials Project"}], "energy_above_that_mixture_meV_per_atom": 567}, "measured": ["Measured at an unlisted temperature: a = 7.141 Å, b = 8.315 Å, c = 10.267 Å, α = 84.17°, β = 73.12° and γ = 66.34° (Kommu et al., Journal of Materials Chemistry A, 2017; COD 7236399). The relaxed volume is 6.4% smaller. In the measured cell, the relaxed fractional coordinates put every atom but H within 0.23 Å of its measured place, and every H within 0.38 Å. A measured place of H is often rough, above all where it was found with X-rays, which hardly see H and put it too near the atom that it is bonded to."], "notes_on_the_results": {"notes": ["DFT reaches this structure both by itself and after a learned potential has taken the relaxation's first steps. No distortion of lower symmetry was looked for, except any that an order of spins or orbitals brings, so the crystal may be unstable against one.", "Its volume ends 6% smaller than in the measured structure from which it began. The calculation leaves out thermal and zero-point expansion.", "The strongest bonds, judged by their lengths, form separate C₈H₆O₅N₆ groups, and the shortest contact between those is H–H at 2.23 Å. Between atoms other than H it is O–N at 2.79 Å.", "No moments survive from a start with parallel spins.", "The band gap is indirect, from Γ to the zone-boundary point k = (0, 0, 0.5). The least direct gap lies at a point near k = (0, 0.01, 0.32). Here k is in the reciprocal axes of the conventional cell."]}, "run_times": {"relaxation_and_ground_state": ["The learned potential PET-MAD, first guess at the structure, which DFT may not use (50 atoms): 25 s on 4 vCPUs (Intel Xeon).", "r²SCAN+rVV10 single point, 2 runs (50 atoms, 24 k-points, spin-polarised): 8 s each on 16 vCPUs (AMD EPYC).", "r²SCAN+rVV10 relaxation, 4 runs (50 atoms): from 14 s (18 k-points, 12 steps) to 52 s (24 k-points, 20 steps) on 16 vCPUs (AMD EPYC), summing to 1.7 min.", "r²SCAN+rVV10 single point with band energies, 2 runs (50 atoms, 24 k-points): 22 s (bands at 93 k-points) and 22 s (bands at 29 k-points) on 16 vCPUs (AMD EPYC).", "Together these used 45 vCPU-minutes."]}}